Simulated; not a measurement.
{"formula": "Zr2Mn4Ga3C3", "space_group": "C2/c", "property": "magnetic ground state among collinear orders", "method": {"name": "r²SCAN", "program": "dft", "known_error": "On metals of V to Ni other than oxides and halides in our tests, it told rightly whether a magnet has a net moment or is an antiferromagnet in 82 of 96, made strong magnets' net moments 14% too large on average, and gave moments to 13 of 22 that have no magnetic order. Its competing phases and elements may have used any of our builds. Put on one zero, their energies agreed within 0.13 meV per atom in nine of ten, but about one magnetic run in fifty ended in another state."}, "notes": ["The moments are spins alone, and a site's is that within a sphere whose radius is about 0.4 of its atom's shortest bond.", "A label such as Mn1 counts that element's sites, in the structure's order.", "Plain r²SCAN's moments in the antiferromagnetic metals that we tested were about right where the measured ones are large, but 1 to 2 μB too high where those are about 2 μB or less. Plain r²SCAN also gives moments, small or large, to many metals that have no magnetic order."], "caution": "Some of these results are doubtful; see the notes after them.", "values": {"magnetic_order": "antiferromagnetic", "kind_of_order_is_decided_in_this_method": true, "net_moment_μB_per_formula_unit": 0.0, "site_moments_μB": {"Mn1": [2.39, -2.39], "Mn2": [2.32, -2.32], "C2": [0.09, -0.09]}, "list_of_orders": [{"order": "parallel spins", "energy_meV_per_magnetic_atom": 0}, {"order": "spins opposed in none of the Mn1–Mn2 pairs at 2.68 Å, none of the Mn1–Mn1 pairs at 2.70 Å and all of the Mn1–Mn2 pairs at 4.38 Å", "energy_meV_per_magnetic_atom": 0.5}, {"order": "the ground state's order (spins opposed in all of the Mn1–Mn2 pairs at 2.68 Å, all of the Mn1–Mn1 pairs at 2.70 Å and all of the Mn1–Mn2 pairs at 4.38 Å)", "energy_meV_per_magnetic_atom": 0.7}]}, "structure": {"cell": {"a": 9.064, "b": 5.243, "c": 13.119, "beta": 103.17}, "sites": [["Zr", "8f", 0.0446, 0.0856, 0.8876], ["Mn", "8f", 0.1079, 0.411, 0.0773], ["Mn", "8f", 0.2238, 0.4152, 0.422], ["Ga", "4e", 0, 0.4339, 0.25], ["Ga", "8f", 0.2421, 0.1564, 0.2498], ["C", "4c", 0.25, 0.25, 0], ["C", "8f", 0.0871, 0.2548, 0.501]], "relaxed_in": "r²SCAN", "starting_structure": "a calculated one from the Open Quantum Materials Database"}, "ground_state": {"method": "r²SCAN", "program": "dft", "energy_above_hull_meV_per_atom": 40}, "notes_on_the_results": {"notes": ["By their coarse meshes of k-points, the list's energies can be several meV off.", "Spins are opposed in all of the Mn1–Mn1 pairs at 2.65 Å and in all of the Mn1–Mn2 pairs at 2.66 Å. The spins form alternating (100) layers, 1.2 to 1.9 Å apart.", "This is the lowest state found from 60 collinear starts. The list's distances and energies, per Mn, are from rougher runs with fewer k-points, on the structure relaxed from parallel spins. With the two compared states relaxed and with the full k-points, this state lies 10.6 meV per Mn below parallel spins. The list leaves out further states, from +6.7 up.", "This order ends lower than in the list, after a relaxation that shifts atoms by up to 0.05 Å."]}}